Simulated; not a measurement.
{"material": "amorphous SiO₂/largely crystalline HfO₂ with an oxide layer of Sm, at 3.6×10¹⁴ cations/cm²", "family": "thinner and thicker dipole layers between amorphous silica and largely crystalline hafnia", "design": {"dopant": "Sm", "codopant": null, "share": 50, "cations": 4}, "added_cations_1e14_per_cm2": {"Sm": 3.63}, "method": "Learned potentials made this structure. NEP89 quenched the two films, and PET-MAD relaxed them, and then, with every mass set to 25 u, melted the middle of the stack at 5000 K, held it at 3200 K for 4.5 ps, cooled it to 1400 K in 9 ps and then to 100 K, and relaxed it. r²SCAN in our DFT code at 500 eV (PAW, Γ point, dipole correction) then relaxed it for up to 12 steps, towards 0.12 eV/Å. Atoms tagged 0 stayed where the potentials put them, and those tagged 2 moved as one body. The undoped stacks' and crystalline oxides' values were calculated beforehand in our DFT code, with the same PAW files. A threshold shift is the vacuum step of a blank, which is the same stack with a layer of HfO₂, less this stack's. The learned potential is poor for open 4f shells, so it melted Y in place of Sm, and only the DFT relaxation tells the two apart. There Sm is trivalent, with its 4f electrons held in the core, so their levels are left out of the gap. The blank's layer has as many cations as this one. What HSE06 adds to the blank is taken from a blank with eight. No cell was tested for whether bonds still join the silica to the hafnia.", "check_against_measurements": "At this dose the method failed its check. With La, Al and Y, mean shifts from the blank were 0.165 V off, where predicting no shift gives 0.166, though the three came out in the measured order. From the stack with no layer, which wasn't the check's zero, they were 0.05 V off. The measured values were interpolated or scaled from other doses, and the other elements and quantities are unchecked at this one. No measured shift was compared for Sm.", "limits": "There is no silicon channel, gate metal or fixed charge, and the layer was put at the interface by hand. The potentials have no explicit long-range electrostatics. PET-MAD's energies favour large dipoles more than r²SCAN's do, so it probably exaggerates differences between layers. The slab's free faces can set its gap. The melt's height is fixed by an assumed volume for each oxide, which the added thickness mostly repeats.", "note": "This is one small glass. Its step scatters from glass to glass by 0.6 to 1.2 V, depending on the layer, so only the mean of many is a prediction. A state's shares are as our DFT code divides it among the atoms, and another division would give other shares.", "caution": "Some of these results are doubtful; see the notes after them.", "zero_of_the_shifts": "The blank only adds HfO₂ to HfO₂, which should shift nothing, yet its vacuum step lies 0.21 ± 0.05 V from that of the stack with no layer, for an unknown cause. So the zero of these shifts is unsure by about that much, and those from the blank were mostly more negative than the measured ones.", "threshold_shift_of_all_cells_V": {"mean": -0.344, "standard_error": 0.074, "cells": 128, "mean_from_the_stack_with_no_layer": -0.13}, "r2SCAN": {"vacuum_step_hafnia_less_silica_eV": -1.197, "slab_gap_eV": 4.229, "highest_filled_state_shares": {"O": 0.91, "Si": 0.0, "Hf": 0.05, "Sm": 0.04}, "lowest_empty_state_shares": {"O": 0.39, "Si": 0.0, "Hf": 0.61, "Sm": 0.0}, "threshold_shift_V": -0.054, "largest_force_left_eV_per_angstrom": 0.248, "dopants": {"Sm": {"effective_coordination_number": 5.1, "oxygen_bond_angstrom": 2.302, "share_of_its_oxygens_on_Si": 0.6, "share_of_its_oxygens_on_Hf": 0.47}}, "Si_O_Si_bridges": 44, "oxygens_on_one_Si": 8, "O_O_bonds": 0}, "structure_from_the_learned_potentials": {"cell_angstrom": [10.5, 10.5, 28.0], "elements": "O O Si O O O O O O Si Si Si Si O O Si O Si O O O Si Si O O Si O O Si O O O O Si O Si Si O O Si O O O O O O O O Si O O O Si O O O O Si Si Si Si O Si Si O O O O O Si O O Hf O O Hf O Hf Hf O O O Hf Hf O O Hf O Hf O Hf O O O Hf O Hf O O O O O Hf O O O O O O O O O O O O O O O O Hf O O Hf Hf O O O Hf O O Hf Hf O O O Hf O O Hf Hf O Hf Hf Hf O O Sm Sm Sm O O Sm O O", "tags": "1100100101001000111011101110101010011110011010010110010101100001001110102121212121212111222222121111122122221112111121111112112222112222122121221111111111", "positions_angstrom": [[8.735, 2.282, 12.367], [4.419, 8.553, 9.942], [0.344, 5.976, 6.271], [9.718, 9.804, 5.46], [4.338, 0.836, 10.506], [4.152, 6.838, 7.958], [7.251, 0.693, 5.344], [9.092, 4.627, 11.326], [0.529, 8.757, 7.578], [5.826, 0.474, 11.108], [0.458, 9.596, 8.95], [3.5, 6.407, 6.531], [5.518, 5.912, 11.757], [6.832, 5.11, 6.821], [0.654, 3.058, 8.003], [5.507, 4.121, 6.69], [6.786, 0.075, 9.838], [9.377, 8.876, 11.324], [7.975, 5.74, 9.205], [6.113, 8.684, 7.964], [4.304, 3.302, 10.611], [5.567, 3.857, 9.775], [8.373, 5.974, 10.756], [4.323, 5.068, 6.074], [0.278, 9.146, 12.154], [1.613, 8.439, 11.522], [2.617, 4.012, 14.18], [5.189, 3.599, 8.198], [0.589, 2.09, 9.269], [5.562, 2.706, 5.818], [7.179, 6.16, 11.911], [8.28, 10.356, 7.547], [6.289, 1.588, 12.212], [6.818, 10.139, 8.23], [4.544, 0.043, 5.428], [3.339, 2.054, 10.903], [3.139, 2.506, 13.898], [5.552, 9.689, 12.04], [9.563, 9.473, 9.815], [5.759, 1.071, 5.981], [3.595, 9.379, 7.578], [4.772, 7.271, 12.117], [7.07, 3.262, 10.246], [9.48, 6.137, 7.201], [2.818, 1.962, 12.423], [8.721, 3.647, 7.551], [3.735, 7.748, 5.569], [1.547, 8.849, 9.922], [0.486, 8.895, 5.944], [9.7, 2.4, 10.019], [9.283, 7.25, 11.053], [1.92, 6.02, 6.749], [4.563, 8.34, 8.382], [7.019, 3.76, 13.994], [1.916, 9.595, 5.499], [5.481, 5.432, 10.2], [0.292, 7.362, 5.375], [4.397, 8.7, 11.545], [6.29, 2.343, 13.682], [8.717, 0.44, 6.076], [3.476, 9.358, 5.95], [0.119, 4.393, 5.792], [10.071, 3.192, 6.786], [8.585, 3.067, 10.995], [9.642, 1.796, 6.074], [0.574, 0.648, 8.574], [1.65, 6.909, 12.0], [1.96, 2.194, 10.088], [4.757, 2.669, 14.018], [8.234, 5.179, 7.688], [8.279, 9.491, 12.269], [5.866, 0.78, 7.577], [6.638, 5.767, 21.129], [10.136, 1.007, 15.132], [4.89, 6.881, 20.838], [6.858, 6.617, 17.228], [6.637, 4.394, 22.602], [4.942, 4.152, 18.469], [1.391, 3.104, 22.23], [5.203, 3.203, 16.614], [3.14, 4.395, 22.6], [6.648, 0.293, 19.006], [8.39, 8.354, 22.225], [2.962, 1.509, 17.001], [1.392, 9.609, 20.643], [4.878, 5.798, 17.18], [8.456, 3.94, 18.542], [8.474, 2.646, 16.913], [3.138, 5.767, 21.127], [3.139, 9.644, 22.601], [10.14, 0.521, 21.125], [10.139, 4.397, 22.602], [3.14, 1.954, 22.656], [6.64, 7.204, 22.654], [1.536, 9.418, 18.53], [1.391, 4.358, 20.646], [10.143, 6.354, 16.969], [10.132, 5.439, 18.902], [3.187, 6.577, 15.286], [3.245, 2.987, 18.48], [1.047, 7.756, 17.511], [8.388, 4.359, 20.647], [8.39, 3.103, 22.229], [8.39, 5.236, 16.896], [10.14, 1.956, 22.654], [3.139, 7.203, 22.652], [4.89, 1.632, 20.839], [10.14, 7.207, 22.653], [8.709, 7.748, 17.498], [3.405, 8.37, 18.206], [6.724, 5.505, 18.968], [8.388, 9.608, 20.641], [10.144, 6.164, 14.903], [10.114, 10.345, 18.82], [4.87, 0.503, 17.015], [1.493, 0.105, 17.007], [8.389, 6.883, 20.838], [3.074, 5.489, 19.001], [6.627, 2.939, 18.681], [6.666, 1.678, 16.973], [3.105, 0.292, 19.014], [6.899, 1.32, 14.801], [10.112, 1.346, 16.997], [6.639, 0.518, 21.129], [6.335, 8.383, 18.085], [1.232, 2.627, 16.988], [10.139, 9.647, 22.595], [1.391, 8.354, 22.226], [4.889, 9.605, 20.644], [1.391, 1.635, 20.838], [8.207, 9.459, 18.47], [1.348, 3.951, 18.541], [4.89, 4.356, 20.644], [6.64, 1.954, 22.655], [6.64, 9.645, 22.6], [4.89, 8.351, 22.228], [1.403, 5.256, 16.958], [8.389, 1.635, 20.838], [3.139, 0.518, 21.13], [2.917, 6.638, 17.266], [1.389, 6.884, 20.837], [4.887, 9.721, 18.542], [10.138, 5.769, 21.13], [4.89, 3.103, 22.227], [4.966, 4.936, 12.838], [8.194, 0.137, 16.94], [8.737, 0.598, 13.653], [8.146, 5.515, 14.061], [1.672, 5.939, 13.906], [2.813, 1.473, 15.056], [2.956, 9.172, 12.076], [4.842, 4.866, 14.957], [6.618, 6.396, 15.231], [10.122, 2.833, 18.878]]}, "structure_after_r2SCAN": {"cell_angstrom": [10.5, 10.5, 28.0], "elements": "O O Si O O O O O O Si Si Si Si O O Si O Si O O O Si Si O O Si O O Si O O O O Si O Si Si O O Si O O O O O O O O Si O O O Si O O O O Si Si Si Si O Si Si O O O O O Si O O Hf O O Hf O Hf Hf O O O Hf Hf O O Hf O Hf O Hf O O O Hf O Hf O O O O O Hf O O O O O O O O O O O O O O O O Hf O O Hf Hf O O O Hf O O Hf Hf O O O Hf O O Hf Hf O Hf Hf Hf O O Sm Sm Sm O O Sm O O", "tags": "1100100101001000111011101110101010011110011010010110010101100001001110102121212121212111222222121111122122221112111121111112112222112222122121221111111111", "positions_angstrom": [[8.677, 2.627, 12.478], [4.405, 8.382, 9.962], [0.344, 5.976, 6.271], [9.718, 9.804, 5.46], [4.398, 0.601, 10.488], [4.152, 6.838, 7.958], [7.251, 0.693, 5.344], [9.127, 4.7, 11.186], [0.529, 8.757, 7.578], [5.859, 0.182, 11.118], [0.458, 9.596, 8.95], [3.5, 6.407, 6.531], [5.663, 5.794, 11.731], [6.832, 5.11, 6.821], [0.654, 3.058, 8.003], [5.507, 4.121, 6.69], [6.826, -0.046, 9.835], [9.377, 8.865, 11.228], [7.909, 5.776, 9.152], [6.113, 8.684, 7.964], [4.432, 3.063, 10.685], [5.602, 3.73, 9.78], [8.416, 6.06, 10.652], [4.323, 5.068, 6.074], [0.237, 9.141, 12.122], [1.556, 8.367, 11.522], [2.437, 3.524, 13.885], [5.189, 3.599, 8.198], [0.668, 2.082, 9.254], [5.562, 2.706, 5.818], [7.233, 6.323, 11.756], [8.28, 10.356, 7.547], [6.421, 1.255, 12.225], [6.818, 10.139, 8.23], [4.544, 0.043, 5.428], [3.392, 1.832, 10.796], [2.866, 1.975, 13.691], [5.542, 9.389, 12.03], [9.553, 9.545, 9.769], [5.759, 1.071, 5.981], [3.595, 9.379, 7.578], [4.632, 6.949, 12.143], [7.149, 3.188, 10.188], [9.48, 6.137, 7.201], [2.593, 1.521, 12.172], [8.721, 3.647, 7.551], [3.735, 7.748, 5.569], [1.534, 8.852, 9.934], [0.486, 8.895, 5.944], [9.854, 2.374, 10.168], [9.401, 7.278, 10.843], [1.92, 6.02, 6.749], [4.563, 8.34, 8.382], [6.752, 2.956, 14.425], [1.916, 9.595, 5.499], [5.461, 5.288, 10.21], [0.292, 7.362, 5.375], [4.349, 8.427, 11.568], [6.017, 1.687, 13.776], [8.717, 0.44, 6.076], [3.476, 9.358, 5.95], [0.119, 4.393, 5.792], [10.071, 3.192, 6.786], [8.641, 3.128, 10.959], [9.642, 1.796, 6.074], [0.574, 0.648, 8.574], [1.514, 6.82, 11.932], [2.146, 2.192, 9.852], [4.496, 2.136, 13.716], [8.234, 5.179, 7.688], [8.206, 9.428, 12.1], [5.866, 0.78, 7.577], [6.424, 4.846, 21.001], [10.009, 0.281, 15.072], [4.676, 5.96, 20.71], [6.688, 5.79, 17.164], [6.423, 3.473, 22.473], [4.672, 3.28, 18.337], [1.177, 2.182, 22.101], [4.688, 2.24, 16.514], [2.926, 3.474, 22.472], [6.425, -0.552, 18.868], [8.176, 7.433, 22.097], [2.862, 0.811, 16.809], [1.178, 8.688, 20.515], [4.666, 4.947, 17.074], [8.22, 3.077, 18.397], [8.253, 1.762, 16.803], [2.924, 4.846, 20.999], [2.925, 8.723, 22.473], [9.926, -0.4, 20.997], [9.925, 3.476, 22.474], [2.926, 1.032, 22.528], [6.426, 6.282, 22.526], [1.353, 8.62, 18.367], [1.177, 3.437, 20.518], [9.935, 5.526, 16.854], [9.928, 4.563, 18.789], [2.964, 5.941, 15.203], [2.984, 2.116, 18.45], [0.839, 6.933, 17.391], [8.174, 3.438, 20.518], [8.176, 2.182, 22.101], [8.207, 4.385, 16.797], [9.926, 1.034, 22.525], [2.925, 6.282, 22.524], [4.676, 0.711, 20.711], [9.926, 6.285, 22.525], [8.518, 6.892, 17.449], [3.19, 7.52, 18.1], [6.508, 4.601, 18.856], [8.174, 8.687, 20.513], [9.906, 5.494, 14.801], [9.92, 9.507, 18.686], [4.646, -0.407, 16.855], [1.376, -0.685, 16.862], [8.175, 5.962, 20.71], [2.856, 4.623, 18.874], [6.363, 2.087, 18.468], [6.451, 0.754, 16.869], [2.924, -0.566, 18.91], [6.539, 0.492, 14.731], [9.951, 0.521, 16.957], [6.425, -0.403, 21.001], [6.142, 7.533, 18.019], [1.048, 1.815, 16.87], [9.925, 8.726, 22.467], [1.177, 7.433, 22.097], [4.675, 8.684, 20.516], [1.177, 0.714, 20.71], [7.996, 8.608, 18.347], [1.122, 3.11, 18.417], [4.676, 3.435, 20.516], [6.426, 1.032, 22.527], [6.426, 8.724, 22.472], [4.676, 7.43, 22.1], [1.193, 4.431, 16.823], [8.175, 0.713, 20.71], [2.925, -0.403, 21.002], [2.682, 5.818, 17.176], [1.175, 5.962, 20.709], [4.664, 8.86, 18.413], [9.925, 4.848, 21.002], [4.676, 2.181, 22.099], [5.633, 4.651, 12.811], [7.979, -0.722, 16.817], [8.661, 0.537, 13.502], [7.902, 4.716, 13.828], [1.393, 5.519, 13.715], [2.561, 0.94, 14.842], [2.943, 8.976, 12.11], [4.638, 4.273, 14.83], [6.468, 5.728, 15.219], [9.903, 1.959, 18.732]]}, "notes_on_the_results": {"known_limit": "Where our DFT code holds a lanthanide's 4f shell in the core, it uses pslibrary's PAW files with an added f projector. That projector was set by agreement with VASP, so a repeat in VASP isn't wholly independent. "}, "run_times": ["melt and quench of 2 cells with the learned potential PET-MAD, 64 runs (154 atoms): 2,962 to 6,970 s each on 4 vCPUs (AMD EPYC).", "r²SCAN relaxation in our DFT code, 128 runs (154 atoms): 125 to 928 s each on 16 vCPUs (AMD EPYC, Intel Xeon).", "HSE06 single point in our DFT code, 4 runs (154 atoms): 391 to 704 s each on 16 vCPUs (AMD EPYC, Intel Xeon)."]}